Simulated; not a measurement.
{"formula": "KNaPt(CN)4·3H2O", "space_group": "Cc", "property": "Bader charges", "method": {"name": "r²SCAN+rVV10, with Bader's analysis of the density", "program": "our DFT code", "known_error": "In our tests on over 100 crystals, our DFT code's and VASP's mean charges of an element differed by 0.01 e in the median, and by about 0.3 e at most, in perchlorates, where our DFT code's match a calculation with all the electrons."}, "notes": ["Sites are numbered by element in the order of the structure's list, and are given only where an element's atoms differ by 0.05 e or more.", "A Bader charge is not an oxidation state: in a salt it's usually smaller, and in an alloy it also counts how the atoms share the space.", "Our own script averages the atoms' charges, and gives any maximum of the density on a bond between two like atoms of a non-metal or metalloid to those atoms.", "The values leave out spin–orbit coupling.", "The remaining notes are on the crystal's structure and ground state.", "In our tests on compounds of Rh, Ir, Pd, Pt or Au with oxygen or a halogen, the gap in r²SCAN+rVV10 was typically 30 to 50% narrower than HSE06's, which may itself be too wide.", "With spin–orbit coupling a gap in r²SCAN+rVV10 is usually too narrow, so it needn't be nearer the real one than the gap without."], "caution": "The crystal's structure or ground state is in some doubt; see the notes after the results.", "values": {"mean_charges_e": {"K": 0.89, "Na": 0.89, "Pt": 0.65, "C": 0.88, "O": -1.25, "N": -1.47, "H": 0.62}, "charges_of_unlike_sites_e": {"O1": -1.22, "O2": -1.29, "O3": -1.25}, "mean_basin_volumes_Å3": {"K": 20.8, "Na": 8.7, "Pt": 17.9, "C": 10.5, "O": 20.0, "N": 21.3, "H": 2.1}}, "structure": {"cell": {"a": 12.729, "b": 13.58, "c": 6.257, "beta": 113.92}, "sites": [["K", "4a", 0.0077, 0.2441, -0.0006], ["Na", "4a", 0.2371, 0.4073, 0.4663], ["Pt", "4a", 0.2763, 0.0032, 0.4937], ["C", "4a", 0.114, 0.0399, 0.8462], ["C", "4a", 0.2293, 0.1433, 0.4548], ["C", "4a", 0.3261, 0.1359, 0.0238], ["C", "4a", 0.4388, 0.0453, 0.6524], ["O", "4a", 0.1278, 0.3319, 0.7497], ["O", "4a", 0.2782, 0.4348, 0.1378], ["O", "4a", 0.412, 0.3548, 0.7601], ["N", "4a", 0.0188, 0.0661, 0.7641], ["N", "4a", 0.0335, 0.4291, 0.2503], ["N", "4a", 0.2047, 0.2263, 0.4321], ["N", "4a", 0.3569, 0.2171, 0.0351], ["H", "4a", 0.0677, 0.3678, 0.6269], ["H", "4a", 0.1509, 0.2806, 0.6688], ["H", "4a", 0.235, 0.3915, 0.0067], ["H", "4a", 0.3591, 0.4268, 0.1667], ["H", "4a", 0.3964, 0.3082, 0.8634], ["H", "4a", 0.4608, 0.4042, 0.8647]], "relaxed_in": "r²SCAN+rVV10", "starting_structure": "a measured one from the Crystallography Open Database"}, "ground_state": {"method": "r²SCAN+rVV10", "program": "our DFT code", "energy_above_hull_meV_per_atom": 133, "magnetic_order": "none"}, "notes_on_the_results": {"notes": ["The remaining notes are on the crystal's structure and ground state.", "Its volume ends 6% smaller than in the measured structure from which it began."]}, "run_times": {"this_property": ["Our DFT code, r²SCAN+rVV10 single point with Bader charges (40 atoms, 90 k-points): 33 s on 16 vCPUs (AMD EPYC)."]}}